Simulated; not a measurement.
{"material": "amorphous Si₁O₀.₄₄N₁.₀₄ on GaSb", "family": "amorphous insulators on silicon, germanium and other cubic channels", "design": {"channel": "GaSb", "host": "Si", "guest": null, "share": 0.5, "nitrogen": 0.7}, "what": "one periodic stack of amorphous Si₁O₀.₄₄N₁.₀₄ and GaSb(001), with two interfaces", "formula": "Ga48N88O38Sb40Si79", "method": "A stack is periodic, with two abrupt interfaces on GaSb(001), and has no native oxide, interlayer, hydrogen or fixed charge. Both of the channel's faces end in Ga. The insulator has just enough extra anions to take the electrons of the faces' cut bonds. The insulator was melted and quenched between the faces by the learned potential PET-MAD, with every mass set to 25 u, under restraints that keep the channel whole, its back bonds free of anions, the anions apart and the film unpolarised. Then r²SCAN relaxed it for up to about eight steps at one k-point, with the channel's inner planes held, and lined up the two sides by the potentials at their atoms. The insulator's edges are medians over 5 cells of the glass alone, which PET-MAD quenched and r²SCAN relaxed. They are from PBE0 with 1/ε∞ of exact exchange, in one snapshot of PET-MAD's zero-point and 300 K vibrations. The channel's edges are HSE06's at r²SCAN's lattice, with the valence edge raised as spin–orbit coupling raises r²SCAN's. The code is our DFT code, but for the channel's lattice and spin–orbit shift and the glass's ε∞, which are VASP's.", "check_against_measurements": {"summary": "This method failed its check, against internal photoemission from one group on 12 channels and photoemission from seven groups on silicon. Between channels, a change in the insulator's conduction edge over the channel's valence edge was 0.68 eV off (root mean square), where 0.5 was allowed and predicting no change gives 0.70. A change of insulator was 0.69 eV off for electrons, against 0.64, and 0.87 for holes, against 0.92. Without silica, both were about twice as far off as predicting no change. Against internal photoemission, the conduction edges of insulators other than silica lay 0.5 eV too low on silicon, on average, and 0.5 eV too high on germanium. Barriers for holes were 0.7 eV too high on average, and Al₂O₃'s and HfO₂'s on silicon 0.9 to 2.3 eV too high. Nine of the alloy channels weren't compared, SiGe among them. The channel's gap, which the barrier for electrons subtracts, is unchecked, as are the density, the permittivity and the bonds.", "properties": {}}, "caveats": ["The potential feels no long-range field, and it sets where the ions near the interface end up, and so the interface's dipole. Melting eight pairs again in r²SCAN moved their mean barriers by up to 0.7 eV, and the standard errors leave that out.", "A stack has a gap if r²SCAN gives it over 0.3 eV at its one k-point. The others are averaged in, and the mean is unsound if they are the majority.", "By our own rule, a cell is partly crystallised if its cations' strongest Bragg peak is over half a perfect crystal's. Glassy ones have 0.15 to 0.4 of it, and some lie between.", "The hybrid's gaps of these glasses can miss those of real films by about 2 eV either way. Silica's is 9.9 eV against a measured 8.9 (Afanas'ev and Stesmans, 2000)."], "this_stack": {"electron_barrier_ev": null, "hole_barrier_ev": null, "r2scan_gap_at_one_k_point_ev": 0.072}, "mean_of_all_stacks": {"electron_barrier_ev": null, "hole_barrier_ev": null, "percent_with_a_gap": 20.0}, "partly_crystallised": false, "strongest_bragg_peak_of_the_cations": 0.141, "mean_atom_of_the_channel_faces": {"bonds_to_insulator_anions": 1.562, "bonds_to_insulator_cations": 0.125, "bonds_along_the_face": 0.25, "share_with_under_four_bonds": 0.312}, "largest_force_left_ev_angstrom": 0.1, "quench_ps": 13.8, "structure_from_learned_potential": {"lattice_angstrom": [[12.272, 0.0, 0.0], [0.0, 12.272, 0.0], [0.0, 0.0, 34.958]], "sites_fractional": [["Ga", 0.0537, 0.0275, 0.4443], ["Ga", 0.1686, 0.1958, 0.4479], ["Ga", 0.9774, 0.4845, 0.4276], ["Ga", 0.2467, 0.7354, 0.427], ["Ga", 0.4867, 0.9978, 0.4336], ["Ga", 0.7903, 0.295, 0.4271], ["Ga", 0.5129, 0.5408, 0.4509], ["Ga", 0.7111, 0.7326, 0.4367], ["Sb", 0.129, 0.3646, 0.396], ["Sb", 0.3635, 0.1404, 0.3991], ["Sb", 0.1344, 0.8894, 0.3904], ["Sb", 0.3814, 0.6075, 0.3919], ["Sb", 0.6153, 0.3867, 0.399], ["Sb", 0.883, 0.1173, 0.3995], ["Sb", 0.6181, 0.8769, 0.3922], ["Sb", 0.8693, 0.6386, 0.3923], ["Ga", 0.9985, 0.2477, 0.352], ["Ga", 0.2602, 0.0108, 0.3499], ["Ga", 0.0051, 0.758, 0.3512], ["Ga", 0.2468, 0.491, 0.3503], ["Ga", 0.5007, 0.2524, 0.3536], ["Ga", 0.7537, 0.0027, 0.3519], ["Ga", 0.4949, 0.7455, 0.3499], ["Ga", 0.7483, 0.5011, 0.352], ["Sb", 0.125, 0.125, 0.3072], ["Sb", 0.375, 0.375, 0.3072], ["Sb", 0.125, 0.625, 0.3072], ["Sb", 0.375, 0.875, 0.3072], ["Sb", 0.625, 0.125, 0.3072], ["Sb", 0.875, 0.375, 0.3072], ["Sb", 0.625, 0.625, 0.3072], ["Sb", 0.875, 0.875, 0.3072], ["Ga", 0.0, 0.0, 0.2633], ["Ga", 0.25, 0.25, 0.2633], ["Ga", 0.0, 0.5, 0.2633], ["Ga", 0.25, 0.75, 0.2633], ["Ga", 0.5, 0.0, 0.2633], ["Ga", 0.75, 0.25, 0.2633], ["Ga", 0.5, 0.5, 0.2633], ["Ga", 0.75, 0.75, 0.2633], ["Sb", 0.125, 0.375, 0.2194], ["Sb", 0.375, 0.125, 0.2194], ["Sb", 0.125, 0.875, 0.2194], ["Sb", 0.375, 0.625, 0.2194], ["Sb", 0.625, 0.375, 0.2194], ["Sb", 0.875, 0.125, 0.2194], ["Sb", 0.625, 0.875, 0.2194], ["Sb", 0.875, 0.625, 0.2194], ["Ga", 0.0, 0.25, 0.1755], ["Ga", 0.25, 0.0, 0.1755], ["Ga", 0.0, 0.75, 0.1755], ["Ga", 0.25, 0.5, 0.1755], ["Ga", 0.5, 0.25, 0.1755], ["Ga", 0.75, 0.0, 0.1755], ["Ga", 0.5, 0.75, 0.1755], ["Ga", 0.75, 0.5, 0.1755], ["Sb", 0.125, 0.125, 0.1316], ["Sb", 0.375, 0.375, 0.1316], ["Sb", 0.125, 0.625, 0.1316], ["Sb", 0.375, 0.875, 0.1316], ["Sb", 0.625, 0.125, 0.1316], ["Sb", 0.875, 0.375, 0.1316], ["Sb", 0.625, 0.625, 0.1316], ["Sb", 0.875, 0.875, 0.1316], ["Ga", 0.0009, 0.0037, 0.087], ["Ga", 0.2556, 0.2437, 0.0847], ["Ga", 0.9958, 0.5046, 0.0901], ["Ga", 0.2607, 0.7442, 0.0875], ["Ga", 0.5004, 0.9973, 0.085], ["Ga", 0.7552, 0.2446, 0.0867], ["Ga", 0.4992, 0.4977, 0.0881], ["Ga", 0.7474, 0.7473, 0.0854], ["Sb", 0.1179, 0.3806, 0.0482], ["Sb", 0.3793, 0.1105, 0.035], ["Sb", 0.143, 0.8882, 0.0454], ["Sb", 0.4007, 0.637, 0.0454], ["Sb", 0.6328, 0.3721, 0.0427], ["Sb", 0.8903, 0.1329, 0.0413], ["Sb", 0.6276, 0.8757, 0.0376], ["Sb", 0.8606, 0.635, 0.0334], ["Ga", 0.9603, 0.322, 0.0018], ["Ga", 0.2753, 0.9506, 0.9862], ["Ga", 0.0522, 0.7309, 0.0087], ["Ga", 0.2429, 0.5212, 0.0147], ["Ga", 0.5681, 0.1904, 0.0075], ["Ga", 0.766, 0.0025, 0.9983], ["Ga", 0.5, 0.8441, 0.9764], ["Ga", 0.7985, 0.4468, 0.9988], ["N", 0.8072, 0.727, 0.9134], ["Si", 0.135, 0.4634, 0.8394], ["N", 0.6697, 0.4317, 0.8734], ["Si", 0.1016, 0.3107, 0.6122], ["N", 0.114, 0.7241, 0.4546], ["Si", 0.7021, 0.736, 0.881], ["Si", 0.2888, 0.7051, 0.9573], ["O", 0.1117, 0.8463, 0.8029], ["Si", 0.6416, 0.7739, 0.5773], ["O", 0.3172, 0.4178, 0.9794], ["O", 0.4353, 0.1545, 0.7539], ["Si", 0.0593, 0.3861, 0.6906], ["N", 0.7394, 0.6437, 0.8429], ["O", 0.0208, 0.5932, 0.6399], ["Si", 0.4286, 0.5067, 0.6454], ["Si", 0.8949, 0.4379, 0.4982], ["Si", 0.7309, 0.5042, 0.8376], ["Si", 0.5683, 0.8989, 0.6779], ["N", 0.3988, 0.7258, 0.7272], ["Si", 0.9267, 0.3478, 0.8564], ["O", 0.3556, 0.8331, 0.8885], ["O", 0.728, 0.8194, 0.6117], ["Si", 0.2166, 0.7699, 0.7959], ["N", 0.0703, 0.4344, 0.7956], ["Si", 0.9319, 0.6018, 0.7335], ["Si", 0.728, 0.6391, 0.5021], ["O", 0.3183, 0.9997, 0.7057], ["O", 0.8559, 0.9115, 0.5397], ["Si", 0.5557, 0.3417, 0.6008], ["O", 0.3765, 0.6366, 0.537], ["N", 0.4541, 0.0361, 0.8759], ["Si", 0.39, 0.9493, 0.909], ["Si", 0.9069, 0.0093, 0.9255], ["O", 0.8063, 0.5612, 0.7219], ["N", 0.0769, 0.2291, 0.5706], ["O", 0.9195, 0.9191, 0.6328], ["Si", 0.0057, 0.1599, 0.8034], ["N", 0.8031, 0.3363, 0.735], ["Si", 0.2309, 0.5004, 0.5858], ["Si", 0.4007, 0.48, 0.9541], ["Si", 0.4881, 0.2956, 0.6798], ["N", 0.2431, 0.1353, 0.874], ["N", 0.4617, 0.2861, 0.5742], ["Si", 0.8672, 0.7848, 0.9531], ["Si", 0.079, 0.6907, 0.5692], ["N", 0.9192, 0.6235, 0.7826], ["O", 0.3118, 0.512, 0.6224], ["N", 0.4679, 0.6362, 0.661], ["N", 0.1111, 0.4367, 0.5916], ["N", 0.7089, 0.9595, 0.6694], ["N", 0.1819, 0.7192, 0.752], ["O", 0.1682, 0.1273, 0.6831], ["N", 0.4698, 0.2655, 0.8858], ["N", 0.5125, 0.9234, 0.9319], ["Si", 0.9075, 0.258, 0.7409], ["N", 0.432, 0.619, 0.7958], ["N", 0.3447, 0.2313, 0.8216], ["O", 0.5686, 0.2824, 0.6432], ["O", 0.2178, 0.5597, 0.492], ["Si", 0.0622, 0.6307, 0.6806], ["Si", 0.6915, 0.2617, 0.7406], ["N", 0.7825, 0.7615, 0.484], ["Si", 0.5835, 0.9795, 0.8938], ["O", 0.2317, 0.8929, 0.4907], ["N", 0.7808, 0.7096, 0.9839], ["N", 0.863, 0.45, 0.8289], ["Si", 0.7615, 0.8319, 0.5243], ["Si", 0.4325, 0.7538, 0.7744], ["Si", 0.0942, 0.7991, 0.7235], ["N", 0.1995, 0.7125, 0.9175], ["Si", 0.2461, 0.2291, 0.67], ["Si", 0.0506, 0.9134, 0.6138], ["Si", 0.2718, 0.6765, 0.7177], ["O", 0.0573, 0.5746, 0.8434], ["Si", 0.3617, 0.8574, 0.4909], ["Si", 0.1125, 0.83, 0.4898], ["O", 0.6669, 0.0804, 0.9022], ["O", 0.6287, 0.2515, 0.7838], ["N", 0.6057, 0.786, 0.7061], ["Si", 0.3444, 0.5984, 0.8357], ["Si", 0.1202, 0.9565, 0.8278], ["N", 0.0261, 0.9415, 0.4902], ["N", 0.7821, 0.0403, 0.819], ["N", 0.6348, 0.8707, 0.5406], ["N", 0.2772, 0.4705, 0.8323], ["Si", 0.4959, 0.5959, 0.9104], ["O", 0.0089, 0.5264, 0.4836], ["N", 0.1791, 0.6383, 0.9831], ["Si", 0.1792, 0.0338, 0.9021], ["N", 0.7324, 0.1309, 0.7337], ["N", 0.7309, 0.7119, 0.7672], ["N", 0.1061, 0.9284, 0.7184], ["N", 0.8588, 0.9248, 0.9598], ["Si", 0.6576, 0.8194, 0.7518], ["Si", 0.7538, 0.4062, 0.9143], ["Si", 0.2325, 0.7911, 0.8787], ["N", 0.5007, 0.0621, 0.5515], ["O", 0.8623, 0.234, 0.5896], ["N", 0.5042, 0.4569, 0.9247], ["N", 0.3488, 0.8137, 0.9786], ["O", 0.035, 0.9764, 0.5727], ["N", 0.5684, 0.2899, 0.7192], ["O", 0.19, 0.6204, 0.5738], ["Si", 0.3924, 0.169, 0.8684], ["Si", 0.5092, 0.2648, 0.7635], ["N", 0.0328, 0.3056, 0.7308], ["N", 0.9198, 0.2173, 0.8406], ["N", 0.3259, 0.755, 0.6095], ["N", 0.8584, 0.144, 0.9353], ["N", 0.4137, 0.4155, 0.6834], ["N", 0.8844, 0.377, 0.9022], ["N", 0.6345, 0.62, 0.4665], ["N", 0.0822, 0.7311, 0.523], ["Si", 0.3307, 0.5296, 0.515], ["N", 0.8095, 0.5348, 0.5168], ["Si", 0.9464, 0.2241, 0.5525], ["N", 0.7403, 0.6934, 0.5526], ["O", 0.6607, 0.5064, 0.7912], ["Si", 0.7035, 0.5867, 0.7498], ["O", 0.3649, 0.7606, 0.4597], ["O", 0.0508, 0.5278, 0.93], ["Si", 0.9884, 0.1874, 0.9357], ["Si", 0.9663, 0.9843, 0.532], ["N", 0.8878, 0.34, 0.5327], ["Si", 0.0936, 0.6498, 0.9416], ["N", 0.6751, 0.2947, 0.9263], ["N", 0.7288, 0.9388, 0.749], ["Si", 0.7916, 0.9016, 0.6391], ["Si", 0.1243, 0.3329, 0.7678], ["N", 0.0132, 0.0412, 0.8273], ["Si", 0.2286, 0.1544, 0.8241], ["Si", 0.5177, 0.5195, 0.7767], ["N", 0.4671, 0.9488, 0.4817], ["Si", 0.8899, 0.0807, 0.8478], ["O", 0.932, 0.1124, 0.5276], ["N", 0.2782, 0.9996, 0.9345], ["Si", 0.3349, 0.363, 0.8028], ["N", 0.0665, 0.3772, 0.8709], ["N", 0.8478, 0.4732, 0.5966], ["N", 0.5215, 0.7191, 0.5886], ["Si", 0.9891, 0.4965, 0.6092], ["N", 0.1676, 0.9317, 0.6432], ["N", 0.0081, 0.3606, 0.6457], ["N", 0.4045, 0.8474, 0.5371], ["O", 0.4345, 0.6036, 0.8698], ["N", 0.3933, 0.6147, 0.9457], ["Si", 0.7828, 0.9177, 0.8467], ["Si", 0.3967, 0.738, 0.5655], ["Si", 0.4266, 0.1668, 0.5607], ["Si", 0.7325, 0.6388, 0.9439], ["O", 0.5455, 0.8195, 0.7784], ["O", 0.2927, 0.1595, 0.553], ["N", 0.0926, 0.7845, 0.6042], ["N", 0.9185, 0.1378, 0.7652], ["O", 0.2775, 0.5466, 0.7166], ["Si", 0.1893, 0.9958, 0.6894], ["N", 0.5711, 0.574, 0.7341], ["N", 0.1857, 0.7134, 0.6775], ["Si", 0.208, 0.7938, 0.6328], ["N", 0.5395, 0.0163, 0.7047], ["N", 0.1989, 0.3544, 0.6874], ["Si", 0.0177, 0.4058, 0.9166], ["Si", 0.4175, 0.0875, 0.712], ["N", 0.6701, 0.1162, 0.9787], ["N", 0.2465, 0.702, 0.8385], ["Si", 0.6769, 0.0238, 0.7134], ["Si", 0.2959, 0.4175, 0.7136], ["N", 0.9847, 0.7174, 0.7096], ["N", 0.7536, 0.5032, 0.9494], ["N", 0.8652, 0.9845, 0.8812], ["N", 0.4611, 0.3925, 0.7829], ["Si", 0.1828, 0.2161, 0.5389], ["Si", 0.514, 0.676, 0.705], ["Si", 0.8172, 0.71, 0.806], ["Si", 0.8414, 0.5818, 0.5629], ["N", 0.1572, 0.9138, 0.873], ["Si", 0.5647, 0.3477, 0.8988], ["N", 0.4867, 0.8731, 0.6436], ["N", 0.6632, 0.8743, 0.8699], ["N", 0.8531, 0.8255, 0.8239], ["Si", 0.4538, 0.7497, 0.6313], ["N", 0.1268, 0.2215, 0.798], ["Si", 0.8066, 0.3519, 0.5771], ["O", 0.4199, 0.4829, 0.4857], ["O", 0.3357, 0.8289, 0.7905], ["O", 0.676, 0.3471, 0.5791], ["N", 0.1599, 0.2496, 0.4953], ["O", 0.5205, 0.4657, 0.6152], ["Si", 0.9712, 0.5253, 0.8105], ["Si", 0.104, 0.6261, 0.4898], ["N", 0.0318, 0.5188, 0.7091], ["Si", 0.794, 0.0546, 0.7707], ["N", 0.2612, 0.3617, 0.7592], ["N", 0.0399, 0.3042, 0.9507], ["Si", 0.7132, 0.1636, 0.9355], ["O", 0.2948, 0.4467, 0.5492], ["O", 0.2155, 0.2499, 0.6248], ["N", 0.6145, 0.6659, 0.9141], ["N", 0.3827, 0.1974, 0.6814], ["N", 0.9987, 0.7394, 0.9571], ["Si", 0.5098, 0.9438, 0.5307], ["N", 0.048, 0.0686, 0.9227], ["N", 0.8776, 0.391, 0.4532], ["N", 0.972, 0.6068, 0.572], ["O", 0.2182, 0.0294, 0.8079]]}, "structure_after_r2scan": {"lattice_angstrom": [[12.272, 0.0, 0.0], [0.0, 12.272, 0.0], [0.0, 0.0, 34.958]], "sites_fractional": [["Ga", 0.0435, 0.0278, 0.4465], ["Ga", 0.1571, 0.1944, 0.4519], ["Ga", 0.9713, 0.4824, 0.4303], ["Ga", 0.2385, 0.7425, 0.4287], ["Ga", 0.4799, 0.9958, 0.4353], ["Ga", 0.7839, 0.2952, 0.429], ["Ga", 0.5043, 0.5429, 0.4526], ["Ga", 0.707, 0.731, 0.4381], ["Sb", 0.1254, 0.3646, 0.3986], ["Sb", 0.3598, 0.1413, 0.4], ["Sb", 0.1242, 0.8931, 0.3906], ["Sb", 0.3743, 0.6117, 0.3939], ["Sb", 0.6101, 0.3868, 0.3993], ["Sb", 0.8777, 0.1183, 0.4], ["Sb", 0.6153, 0.8763, 0.3938], ["Sb", 0.8656, 0.6368, 0.3937], ["Ga", 0.9978, 0.2476, 0.3531], ["Ga", 0.2592, 0.0096, 0.3511], ["Ga", 0.0021, 0.7547, 0.3518], ["Ga", 0.2449, 0.4897, 0.3517], ["Ga", 0.4984, 0.2495, 0.3539], ["Ga", 0.7514, 0.0021, 0.3525], ["Ga", 0.4928, 0.7442, 0.3512], ["Ga", 0.7468, 0.4992, 0.3527], ["Sb", 0.125, 0.125, 0.3072], ["Sb", 0.375, 0.375, 0.3072], ["Sb", 0.125, 0.625, 0.3072], ["Sb", 0.375, 0.875, 0.3072], ["Sb", 0.625, 0.125, 0.3072], ["Sb", 0.875, 0.375, 0.3072], ["Sb", 0.625, 0.625, 0.3072], ["Sb", 0.875, 0.875, 0.3072], ["Ga", 0.0, 0.0, 0.2633], ["Ga", 0.25, 0.25, 0.2633], ["Ga", 0.0, 0.5, 0.2633], ["Ga", 0.25, 0.75, 0.2633], ["Ga", 0.5, 0.0, 0.2633], ["Ga", 0.75, 0.25, 0.2633], ["Ga", 0.5, 0.5, 0.2633], ["Ga", 0.75, 0.75, 0.2633], ["Sb", 0.125, 0.375, 0.2194], ["Sb", 0.375, 0.125, 0.2194], ["Sb", 0.125, 0.875, 0.2194], ["Sb", 0.375, 0.625, 0.2194], ["Sb", 0.625, 0.375, 0.2194], ["Sb", 0.875, 0.125, 0.2194], ["Sb", 0.625, 0.875, 0.2194], ["Sb", 0.875, 0.625, 0.2194], ["Ga", 0.0, 0.25, 0.1755], ["Ga", 0.25, 0.0, 0.1755], ["Ga", 0.0, 0.75, 0.1755], ["Ga", 0.25, 0.5, 0.1755], ["Ga", 0.5, 0.25, 0.1755], ["Ga", 0.75, 0.0, 0.1755], ["Ga", 0.5, 0.75, 0.1755], ["Ga", 0.75, 0.5, 0.1755], ["Sb", 0.125, 0.125, 0.1316], ["Sb", 0.375, 0.375, 0.1316], ["Sb", 0.125, 0.625, 0.1316], ["Sb", 0.375, 0.875, 0.1316], ["Sb", 0.625, 0.125, 0.1316], ["Sb", 0.875, 0.375, 0.1316], ["Sb", 0.625, 0.625, 0.1316], ["Sb", 0.875, 0.875, 0.1316], ["Ga", 0.0006, 0.0044, 0.0874], ["Ga", 0.2622, 0.2373, 0.0856], ["Ga", 0.0277, 0.4724, 0.0964], ["Ga", 0.2607, 0.7463, 0.0875], ["Ga", 0.502, 0.9962, 0.085], ["Ga", 0.7549, 0.2436, 0.0863], ["Ga", 0.501, 0.4961, 0.0883], ["Ga", 0.7455, 0.749, 0.0858], ["Sb", 0.1276, 0.3686, 0.0446], ["Sb", 0.3784, 0.1078, 0.0354], ["Sb", 0.1399, 0.8871, 0.0457], ["Sb", 0.4023, 0.6388, 0.0462], ["Sb", 0.6312, 0.373, 0.0425], ["Sb", 0.8906, 0.1333, 0.041], ["Sb", 0.6272, 0.8752, 0.0378], ["Sb", 0.8509, 0.6392, 0.0313], ["Ga", 0.9554, 0.322, 0.0023], ["Ga", 0.2705, 0.9511, 0.9873], ["Ga", 0.0478, 0.7286, 0.0103], ["Ga", 0.2437, 0.5249, 0.0161], ["Ga", 0.5648, 0.1919, 0.0089], ["Ga", 0.7638, 0.0035, 0.999], ["Ga", 0.4952, 0.844, 0.9774], ["Ga", 0.7962, 0.4484, 0.9993], ["N", 0.8011, 0.7308, 0.9145], ["Si", 0.1273, 0.4674, 0.8406], ["N", 0.6644, 0.4319, 0.8748], ["Si", 0.0893, 0.3114, 0.6135], ["N", 0.1066, 0.7272, 0.4566], ["Si", 0.6968, 0.74, 0.8813], ["Si", 0.2845, 0.7075, 0.9586], ["O", 0.1027, 0.8489, 0.8055], ["Si", 0.6272, 0.7749, 0.5783], ["O", 0.3191, 0.4192, 0.9824], ["O", 0.4214, 0.1573, 0.7558], ["Si", 0.0469, 0.3896, 0.6921], ["N", 0.7301, 0.6446, 0.8444], ["O", 0.0232, 0.591, 0.6408], ["Si", 0.4139, 0.5091, 0.6466], ["Si", 0.8846, 0.4387, 0.5006], ["Si", 0.7235, 0.5057, 0.8387], ["Si", 0.5534, 0.9011, 0.6796], ["N", 0.3879, 0.7254, 0.7292], ["Si", 0.9203, 0.3509, 0.8575], ["O", 0.3498, 0.8358, 0.8913], ["O", 0.7101, 0.8208, 0.6134], ["Si", 0.2063, 0.7725, 0.7974], ["N", 0.0618, 0.4377, 0.7972], ["Si", 0.9205, 0.6058, 0.7346], ["Si", 0.7182, 0.6389, 0.5039], ["O", 0.3036, 0.0037, 0.7079], ["O", 0.8417, 0.9128, 0.5414], ["Si", 0.5424, 0.3442, 0.6022], ["O", 0.3573, 0.6492, 0.5359], ["N", 0.4477, 0.0415, 0.8784], ["Si", 0.3838, 0.9534, 0.9107], ["Si", 0.9016, 0.0129, 0.9262], ["O", 0.7957, 0.5641, 0.7229], ["N", 0.0623, 0.2238, 0.5738], ["O", 0.903, 0.9213, 0.6335], ["Si", 0.9984, 0.1617, 0.804], ["N", 0.7902, 0.3408, 0.7389], ["Si", 0.2173, 0.5026, 0.5871], ["Si", 0.3975, 0.4812, 0.9551], ["Si", 0.4749, 0.2985, 0.6814], ["N", 0.2371, 0.1383, 0.8754], ["N", 0.4495, 0.286, 0.5752], ["Si", 0.8642, 0.7876, 0.9533], ["Si", 0.0645, 0.6926, 0.5711], ["N", 0.9092, 0.6268, 0.7839], ["O", 0.2957, 0.514, 0.6246], ["N", 0.4538, 0.6381, 0.6622], ["N", 0.0985, 0.435, 0.5914], ["N", 0.6927, 0.961, 0.6711], ["N", 0.1706, 0.7226, 0.7536], ["O", 0.1541, 0.1315, 0.685], ["N", 0.4631, 0.2689, 0.8876], ["N", 0.5063, 0.9289, 0.9343], ["Si", 0.8954, 0.2624, 0.7427], ["N", 0.424, 0.622, 0.7976], ["N", 0.3363, 0.2367, 0.8235], ["O", 0.5538, 0.2854, 0.6445], ["O", 0.2061, 0.5594, 0.4928], ["Si", 0.0509, 0.6327, 0.6822], ["Si", 0.6792, 0.2639, 0.742], ["N", 0.7737, 0.7608, 0.486], ["Si", 0.5763, 0.984, 0.8957], ["O", 0.2172, 0.8973, 0.4935], ["N", 0.7766, 0.7132, 0.9848], ["N", 0.856, 0.4538, 0.8307], ["Si", 0.7492, 0.8318, 0.5258], ["Si", 0.4224, 0.756, 0.776], ["Si", 0.0854, 0.8011, 0.7229], ["N", 0.1947, 0.7156, 0.9193], ["Si", 0.2331, 0.2319, 0.6719], ["Si", 0.0347, 0.9161, 0.6152], ["Si", 0.2605, 0.6796, 0.7194], ["O", 0.0496, 0.5786, 0.8449], ["Si", 0.3489, 0.871, 0.4926], ["Si", 0.0995, 0.8319, 0.4918], ["O", 0.6601, 0.0837, 0.905], ["O", 0.6162, 0.2506, 0.7851], ["N", 0.5933, 0.7878, 0.7076], ["Si", 0.3369, 0.602, 0.8371], ["Si", 0.1134, 0.9598, 0.8296], ["N", 0.0115, 0.9421, 0.4917], ["N", 0.7739, 0.0427, 0.8201], ["N", 0.6219, 0.8707, 0.5414], ["N", 0.2693, 0.4745, 0.834], ["Si", 0.4906, 0.5986, 0.9116], ["O", 0.998, 0.528, 0.486], ["N", 0.1755, 0.639, 0.9848], ["Si", 0.1738, 0.0368, 0.9035], ["N", 0.7219, 0.1336, 0.7344], ["N", 0.72, 0.7142, 0.7685], ["N", 0.0928, 0.9326, 0.7208], ["N", 0.8568, 0.9268, 0.9609], ["Si", 0.6463, 0.8213, 0.7528], ["Si", 0.7488, 0.4081, 0.9156], ["Si", 0.2269, 0.7946, 0.8801], ["N", 0.4933, 0.0613, 0.558], ["O", 0.8476, 0.2342, 0.5917], ["N", 0.501, 0.4597, 0.926], ["N", 0.344, 0.8144, 0.9811], ["O", 0.0204, 0.9777, 0.5737], ["N", 0.5559, 0.2915, 0.7207], ["O", 0.175, 0.6221, 0.5754], ["Si", 0.3851, 0.1735, 0.8696], ["Si", 0.4968, 0.2664, 0.765], ["N", 0.0205, 0.3103, 0.7329], ["N", 0.914, 0.2198, 0.842], ["N", 0.3102, 0.7583, 0.6106], ["N", 0.8534, 0.1468, 0.9374], ["N", 0.4014, 0.4188, 0.685], ["N", 0.8793, 0.3782, 0.904], ["N", 0.6271, 0.6197, 0.4676], ["N", 0.0691, 0.7325, 0.5247], ["Si", 0.3193, 0.5354, 0.5164], ["N", 0.798, 0.5346, 0.5192], ["Si", 0.9323, 0.2235, 0.5547], ["N", 0.7263, 0.693, 0.5544], ["O", 0.6521, 0.5089, 0.7924], ["Si", 0.6929, 0.5893, 0.7507], ["O", 0.3583, 0.7836, 0.458], ["O", 0.046, 0.5285, 0.9326], ["Si", 0.9831, 0.191, 0.9358], ["Si", 0.9515, 0.9856, 0.5333], ["N", 0.8766, 0.3412, 0.5353], ["Si", 0.0898, 0.6509, 0.943], ["N", 0.6695, 0.2976, 0.9286], ["N", 0.716, 0.942, 0.7508], ["Si", 0.7749, 0.9042, 0.6401], ["Si", 0.1148, 0.3365, 0.7691], ["N", 0.006, 0.0441, 0.8287], ["Si", 0.2209, 0.1583, 0.8255], ["Si", 0.5084, 0.5223, 0.7779], ["N", 0.4532, 0.9659, 0.4851], ["Si", 0.8822, 0.0836, 0.8486], ["O", 0.9161, 0.1135, 0.5291], ["N", 0.2723, 0.0034, 0.9365], ["Si", 0.326, 0.3676, 0.804], ["N", 0.0601, 0.3808, 0.8723], ["N", 0.836, 0.473, 0.5991], ["N", 0.5054, 0.7239, 0.5896], ["Si", 0.9786, 0.4957, 0.611], ["N", 0.1506, 0.9357, 0.6451], ["N", 0.9973, 0.365, 0.6469], ["N", 0.3919, 0.8557, 0.5386], ["O", 0.4259, 0.6065, 0.8718], ["N", 0.3889, 0.6162, 0.9476], ["Si", 0.7725, 0.9223, 0.8481], ["Si", 0.3809, 0.7451, 0.5664], ["Si", 0.4139, 0.1644, 0.5642], ["Si", 0.7273, 0.6418, 0.9442], ["O", 0.5352, 0.822, 0.7799], ["O", 0.2807, 0.1523, 0.5574], ["N", 0.0782, 0.7879, 0.6058], ["N", 0.9074, 0.1416, 0.7667], ["O", 0.2609, 0.5501, 0.716], ["Si", 0.1748, 0.9999, 0.6912], ["N", 0.5606, 0.5765, 0.7354], ["N", 0.1715, 0.723, 0.6804], ["Si", 0.1934, 0.7991, 0.6342], ["N", 0.5254, 0.0183, 0.707], ["N", 0.1859, 0.3564, 0.6894], ["Si", 0.0127, 0.4075, 0.9178], ["Si", 0.404, 0.0901, 0.7139], ["N", 0.6691, 0.1193, 0.9813], ["N", 0.2396, 0.7055, 0.8403], ["Si", 0.6633, 0.0264, 0.7148], ["Si", 0.2836, 0.4211, 0.7146], ["N", 0.973, 0.7203, 0.7105], ["N", 0.7491, 0.5065, 0.9507], ["N", 0.8565, 0.9892, 0.8823], ["N", 0.4527, 0.3954, 0.7848], ["Si", 0.1698, 0.2079, 0.5429], ["Si", 0.5023, 0.6781, 0.706], ["Si", 0.8064, 0.7119, 0.8071], ["Si", 0.8286, 0.5813, 0.5654], ["N", 0.1522, 0.9175, 0.8748], ["Si", 0.5601, 0.3498, 0.9], ["N", 0.466, 0.874, 0.6473], ["N", 0.6548, 0.8787, 0.8722], ["N", 0.8402, 0.8251, 0.8274], ["Si", 0.438, 0.7519, 0.6326], ["N", 0.1189, 0.2243, 0.7991], ["Si", 0.7937, 0.3527, 0.5793], ["O", 0.4113, 0.4895, 0.488], ["O", 0.3254, 0.8315, 0.7919], ["O", 0.6624, 0.3504, 0.5807], ["N", 0.1504, 0.2452, 0.4995], ["O", 0.5047, 0.4675, 0.6159], ["Si", 0.9634, 0.5297, 0.8118], ["Si", 0.0933, 0.6283, 0.4915], ["N", 0.0185, 0.5218, 0.7106], ["Si", 0.7834, 0.0575, 0.7716], ["N", 0.2516, 0.3669, 0.7607], ["N", 0.0362, 0.3064, 0.9521], ["Si", 0.7087, 0.1668, 0.9376], ["O", 0.2889, 0.4543, 0.5515], ["O", 0.2038, 0.2531, 0.6267], ["N", 0.6093, 0.669, 0.9154], ["N", 0.3693, 0.201, 0.6836], ["N", 0.994, 0.7391, 0.9588], ["Si", 0.4996, 0.9482, 0.5331], ["N", 0.0424, 0.0714, 0.9237], ["N", 0.8693, 0.3911, 0.4555], ["N", 0.9573, 0.6099, 0.5752], ["O", 0.211, 0.033, 0.8098]]}, "definitions": "The barrier for holes is the channel's valence edge less the insulator's, and that for electrons is the insulator's conduction edge less the channel's. By our own rule, the glass's valence edge passes over one filled level for every 20 anions, which in oxides usually puts it 0.2 to 0.7 eV under the highest, and with nitrogen can put it further. Its conduction edge passes over up to as many empty levels that are spread over fewer than ten atoms.", "notes_on_the_results": {"why_null": "Most of this design's stacks have no gap, so charge can cross their interfaces and pin the line-up. The mean barriers are left null, as are those of each stack with no gap."}, "run_times": ["r²SCAN and HSE06 on the channel's crystal in our DFT code (8 atoms): 64 s on 16 vCPUs (AMD EPYC).", "melt, quench and vibrations of the glass with PET-MAD, 6 runs (129 atoms): 2,822 to 3,154 s each on 4 vCPUs (AMD EPYC).", "r²SCAN relaxation of the glass in our DFT code, 5 runs (129 atoms): 83 to 142 s each on 16 vCPUs (AMD EPYC, Intel Xeon).", "levels of the glass in our DFT code, once with HSE06 and twice with dielectric-dependent PBE0, 5 runs (129 atoms): 141 to 441 s each on 16 vCPUs (AMD EPYC, Intel Xeon).", "r²SCAN relaxation of the glass in our DFT code, with no result: 363 s on 16 vCPUs (Intel Xeon).", "melt and quench of the insulator on the channel with PET-MAD, 10 runs (293 atoms): 664 to 1,988 s each on 16 vCPUs (AMD EPYC, Intel Xeon).", "r²SCAN relaxation of the stack in our DFT code, 10 runs (293 atoms): 359 to 579 s each on 16 vCPUs (AMD EPYC, Intel Xeon)."]}